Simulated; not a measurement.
{"formula": "CoRuP", "space_group": "F-43m", "property": "optical response and colour of a metal", "method": {"name": "r²SCAN", "program": "dft", "known_error": "In our tests on 21 metals, its reflectance near 633 nm missed the measured one by 4 percentage points in the median, but by 19 to 28 in copper, TiN and AuAl₂, and in an earlier test by 38 in VN."}, "notes": ["The spectrum is that of independent particles, without local fields or spin–orbit coupling. The free electrons' damping isn't calculated, but taken as 0.1 eV. The transitions between bands are smeared by 0.1 eV, and their lifetimes, which would smooth peaks and dips, are left out.", "A reflectance is a flat surface's at normal incidence, and the colour is that of its mirror reflection in daylight. They and ε are means over polarisations. The film is free-standing and has that mean ε, and the sunlight is AM1.5G. The sphere is far smaller than the wavelength, and a value for a range is a mean over photon energy.", "These are the figures of the magnetic order that is given, and can change much with that order. The plasma energy and colour can be far off if the moments are false. Its magnetic order, with its orbitals, has less symmetry than the structure, and so adds to any difference between polarisations. Domains, or warmth, would average that part out.", "The lowest plasmon is taken as the first energy at which ε₁ rises through zero with an ε₂ under 2, or under 5 if that zero is sharp. The strongest peak of energy loss can lie far higher. Over 8 eV ε₁ often grazes zero, so the plasmon can be many eV wide, and another zero could have counted. Its energy hasn't been tested against measurement.", "The remaining notes are on the crystal's structure and ground state.", "r²SCAN puts the magnetic metals Cr, Fe and Co too low in energy beside many of their compounds, so one that has been made can seem unstable, most of all where that element is among its competing phases."], "caution": "The crystal's structure or ground state is in some doubt; see the notes after the results.", "structure": {"cell": {"a": 5.336}, "sites": [["Co", "4a", 0, 0, 0], ["Ru", "4b", 0.5, 0.5, 0.5], ["P", "4c", 0.25, 0.25, 0.25]], "relaxed_in": "r²SCAN", "starting_structure": "a calculated one from the Alexandria database"}, "values": {"unscreened_plasma_energy_of_free_electrons_eV": 5.12, "polarisation_of_plasmon_and_onset": "in the direction in which the crystal conducts best", "lowest_plasmon_eV": 22.19, "interband_onset_eV": null, "reflectance_percent": {"450 nm": 43, "550 nm": 56, "633 nm": 55, "650 nm": 57}, "permittivity_at_633_nm": {"ε1": -4.0, "ε2": 16}, "interband_ε2": {"0.5 eV": 108, "0.75 eV": 52, "1 eV": 28, "1.25 eV": 18, "1.5 eV": 17, "2 eV": 16, "3 eV": 11, "5 eV": 9.3}, "plasmonic_quality_−ε1/ε2_at_633_nm": 0.26, "colour_CIELAB": {"L*": 79, "a*": -1, "b*": 11, "C*": 11}, "sunlight_absorbed_by_an_opaque_piece_percent": 36, "daylight_through_a_10_nm_film_percent": 30, "width_of_hyperbolic_range_eV": null, "absorption_of_a_small_sphere_in_water_um2_per_um3": {"400 to 700 nm": 20, "700 to 1350 nm": 5.4}, "mean_interband_ε2_from_800_to_2500_nm": 37}, "ground_state": {"method": "r²SCAN", "program": "dft", "energy_above_hull_meV_per_atom": 90, "magnetic_order": "antiferromagnetic", "kind_of_order_is_decided_in_this_method": false}, "notes_on_the_results": {"notes": ["The free electrons' plasma energy is 5.12 eV (5.4 at 35° from c, 5.4 at 44° from b and 4.5 at 55° from b). The plasmon is given for light polarised in the direction in which the crystal conducts best. That polarisation's ε₁ first rises through zero at 2.73 eV, but with an ε₂ of 10 that is too damped to count as a plasmon. The lowest zero that is sharp, or has little loss, is the plasmon at 22.19 eV.", "For light polarised in the direction in which the crystal conducts best, the ε₂ of the transitions between bands is already over 1 at 0.3 eV, the lowest energy that is looked at, so no onset is given. A clear window, in which it stays under 1 just above the plasmon, is looked for only where the plasmon lies under 5 eV.", "The absorption of a small sphere of it in water has no strong, clear peak between 0.5 and 5 eV, but rises to 47 μm² per μm³ by 5 eV. The sphere's plasmon needs ε₁ near −3.5 and a small ε₂.", "From 7.50 eV to 7.68 eV, ε₁ is negative for one polarisation and positive for another, and that is the widest of several such stretches. But to count as hyperbolic it has to be larger in size than ε₂ in both, and no such range is 0.05 eV wide. Within that stretch it comes nearest at 7.60 eV, where ε is −0.08 + 4.9i at 55° from c and 0.07 + 4.9i at 35° from a.", "The order of its spins splits polarisations that the structure makes alike, so its contrast between polarisations and any hyperbolic range may owe something to that order, and aren't given as values.", "The remaining notes are on the crystal's structure and ground state.", "The crystal lies 90 meV per atom above another structure of this formula, one built by analogy with a form of FeCoP, in space group Pnma.", "The magnetic order is undecided, since the lowest states are too close to rank with confidence. DFT often gives a metal weak moments that the real one lacks, so this one's may not be real.", "In its magnetic order, a distortion strains the crystal by up to 0.6%, which is averaged out in the structure that is given."]}, "run_times": {"this_property": ["r²SCAN single point with independent-particle optics (6 atoms, 1,323 k-points, 85 bands, k·p interpolation between the k-points, spin-polarised): 2.1 min on 4 vCPUs (Intel Xeon)."]}}